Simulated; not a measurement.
{"formula": "K2B4O5(OH)4·H2O", "space_group": "P-1", "property": "refractive index and optical absorption", "method": {"name": "r²SCAN by independent particles, moved to HSE06's gap, without excitons, local fields, phonons or spin–orbit coupling", "program": "dft", "known_error": "In our tests on 54 crystals with direct gaps over 1.2 eV, it missed the refractive index measured below the gap by 3% on average, while Abbe numbers were about a quarter too high, and absorption near the edge was often only half the measured."}, "notes": ["The onsets share the error of HSE06's gap. In our tests on 19 crystals other than halides to which it gave over 6 eV, HSE06 missed the measured gap, mostly an edge of absorption, by 0.65 eV on average, and was usually too narrow.", "The remaining notes are on the crystal's structure and ground state.", "The gap in r²SCAN is typically 20 to 30% too narrow, by our tests."], "values": {"refractive_index_at_long_wavelengths": 1.5, "electronic_permittivity": 2.26, "refractive_index_at_589_nm": 1.51, "refractive_index_at_589_nm_by_polarisation": {"at 52° from a": 1.49, "at 28° from c": 1.51, "at 44° from a": 1.54}, "birefringence_at_long_wavelengths": 0.046, "birefringence_at_589_nm": 0.047, "abbe_number": 89, "onset_of_direct_absorption_at_1_per_μm_eV": 7.53, "onset_above_band_gap_eV": 0.43, "onset_of_direct_absorption_at_10_per_μm_eV": 9.09, "direct_absorption_at_589_nm_per_μm": 0, "efficiency_of_an_ideal_solar_cell_0.5_μm_thick_by_direct_absorption_percent": 0.0}, "structure": {"cell": {"a": 7.136, "b": 7.817, "c": 8.952, "alpha": 68.41, "beta": 87.21, "gamma": 74.48}, "sites": [["K", "2i", 0.0923, 0.1206, 0.2012], ["K", "2i", 0.2058, 0.5947, 0.1979], ["H", "2i", 0.0989, 0.7661, 0.505], ["H", "2i", 0.3502, 0.6601, 0.8337], ["H", "2i", 0.3676, 0.9196, 0.0624], ["H", "2i", 0.3662, 0.6426, 0.5208], ["H", "2i", 0.4415, 0.2219, 0.3579], ["H", "2i", 0.4933, 0.1082, 0.2395], ["B", "2i", 0.1528, 0.2332, 0.5693], ["B", "2i", 0.2616, 0.1152, 0.8528], ["B", "2i", 0.2917, 0.4335, 0.8254], ["B", "2i", 0.4625, 0.2655, 0.6496], ["O", "2i", 0.0202, 0.2624, 0.4482], ["O", "2i", 0.1171, 0.1437, 0.7257], ["O", "2i", 0.2047, 0.2902, 0.8969], ["O", "2i", 0.2561, 0.9469, 0.9896], ["O", "2i", 0.2586, 0.582, 0.8804], ["O", "2i", 0.3137, 0.2974, 0.5229], ["O", "2i", 0.3475, 0.7518, 0.4183], ["O", "2i", 0.4123, 0.4344, 0.7007], ["O", "2i", 0.4577, 0.0978, 0.7891], ["O", "2i", 0.4556, 0.2373, 0.2453]], "relaxed_in": "r²SCAN", "starting_structure": "a measured one from the Crystallography Open Database"}, "ground_state": {"method": "r²SCAN", "program": "dft", "energy_above_hull_meV_per_atom": 0, "magnetic_order": "none"}, "notes_on_the_results": {"notes": ["Every transition is moved up by 1.18 eV, which makes the least direct gap 7.15 eV, as in HSE06. The band gap in HSE06 is 7.10 eV, and without phonons nothing is absorbed between the two.", "The transition across r²SCAN's least direct gap, at Γ, is weak: its Kane energy 2|p|²/m is 0.15 eV, as a mean over polarisations. That is summed over the 2 transitions within about 0.03 eV of the lowest. The first transition at that point whose mean Kane energy is 1 eV or more lies 2.69 eV higher.", "Direct absorption that is under 1 per μm, but can still matter in a thick piece, begins at the least direct gap of 7.15 eV.", "Some polarisation reaches 1 per μm at 7.27 eV, and at 7.93 eV all of them do, a spread of 0.65 eV. The first polarisation lies at 31° from b and the last at 23° from a, 84° apart.", "Up to 14 eV, the mean ε₂, smoothed, has peaks of 1.9 at 10.5 eV and 1.7 at 12.1 eV."]}, "run_times": {"this_property": ["HSE06 single point with band energies (44 atoms, 12 k-points, bands at 7 k-points): 44 s on 16 vCPUs (AMD EPYC).", "r²SCAN single point with independent-particle optics, 2 runs (44 atoms, 45 k-points): 19 s (1 k-point for the optics, 78 empty bands) and 5.8 min (114 empty bands) on 16 vCPUs (AMD EPYC).", "Together these used 1.8 vCPU-hours."]}}